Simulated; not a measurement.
{"formula": "AgBiCr4O14", "space_group": "I4", "property": "vacancy", "of": {"defect": "Ag vacancy", "charge": 0}, "method": {"name": "r²SCAN supercell, relaxed in a fixed cell", "program": "dft", "known_error": "In 25 pure metals the vacancy's energy was 0.3 eV from the measured one on average and up to 1.1 eV off, and five vacancies other than O's in compounds with a gap were 0.2 to 1.1 eV too low; no alloy or metallic compound was checked, and of magnetic compounds only two oxides, whose O vacancies were 0.3 and 0.9 eV too high."}, "notes": ["Only the neutral defect was calculated, though in a crystal with a gap a charged one may cost less.", "The values leave out spin–orbit coupling.", "The remaining notes are on the crystal's structure and ground state.", "With spin–orbit coupling a gap in r²SCAN is usually too narrow, so it needn't be nearer the real one than the gap without."], "structure": {"cell": {"a": 8.537, "c": 8.056}, "sites": [["Ag", "2a", 0, 0, -0.0075], ["Bi", "2a", 0, 0, 0.4107], ["Cr", "8c", 0.1205, 0.3379, 0.7104], ["O", "4b", 0, 0.5, 0.1861], ["O", "8c", 0.0724, 0.246, 0.8743], ["O", "8c", 0.0991, 0.2256, 0.5491], ["O", "8c", 0.1031, 0.8015, 0.2227]], "relaxed_in": "r²SCAN", "starting_structure": "a measured one from the Crystallography Open Database"}, "values": {"formation_energy_with_its_atom_put_in_its_element_eV": null, "element_as": null, "change_of_net_moment_muB": null}, "ground_state": {"method": "r²SCAN", "program": "dft", "energy_above_hull_meV_per_atom": 0, "magnetic_order": "none"}, "notes_on_the_results": {"notes": ["Its energy isn't settled. Of the 37 atoms over 5.2 Å away, it moves 1 by more than the 0.5 Å that is allowed. The largest such move is Ag's 0.71 Å, so the supercell may be too small for it, or the crystal unstable. It changes the moments of atoms over 5.2 Å away by up to 0.4 μB, so either its own holes or electrons have settled far from it, or the whole supercell has turned magnetic. In a supercell of 80 atoms that repeats every 11.7 Å, the calculation gave 1.78 eV for the vacancy, against fcc Ag (space group Fm-3m). The cell's net moment changed by 1.00 μB. A lone vacancy's energy in this crystal may be very different, so nothing here counts as a value. A learned potential (PET-OMat) gave DFT its first guess.", "The remaining notes are on the crystal's structure and ground state.", "Without spin–orbit coupling, a wide gap in r²SCAN of an oxide of Bi is typically within about 10% of the measured edge of absorption."]}, "run_times": {"this_property": ["The learned potential PET-OMat, relaxations of a supercell with a vacancy (79 atoms, 1 defect position): 5.4 min on 16 vCPUs (AMD EPYC).", "r²SCAN relaxation in a fixed cell, 5 runs (2×2×2 k-mesh): from 22 s (79 atoms, spin-polarised, 2 steps) to 59 s (79 atoms, 16 steps) on 16 vCPUs, summing to 3.2 min.", "r²SCAN single point, 7 runs (79 atoms, spin-polarised): from 19 s to 51 s (both of those: 2×2×2 k-mesh) on 16 vCPUs (AMD EPYC), summing to 3.6 min.", "r²SCAN single point, 2 runs (20 atoms): 11 s (32 k-points) and 14 s (4×4×4 k-mesh) on 4 vCPUs (AMD EPYC).", "Together these used 3.3 vCPU-hours.", "Its runs, timed or not, include those on the perfect crystal, but not any shared ones behind its element's energy."]}}